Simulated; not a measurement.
{"formula": "Li2YPuTe4", "space_group": "P2/m", "property": "magnetic ordering temperature, exchange couplings and magnons", "method": {"name": "r²SCAN+rVV10 fit to collinear orders' energies, with a classical Monte Carlo", "program": "The DFT code and UppASD 6.0.2", "known_error": "Our tests had too few crystals with such spins to give its error."}, "notes": ["These values belong to the calculated collinear order, which may well not be the real one, and another order would have others.", "The couplings are from the energies of collinear orders, with the relaxed crystal held. 20 runs were made, in cells of up to 32 atoms. The k-meshes have 24 to 48 points.", "The Curie–Weiss temperature is much rougher than an ordering temperature, and can have the wrong sign where couplings compete.", "With the same couplings, quantum spins S would have mean-field and Curie–Weiss temperatures (S + 1)/S times as large as these classical ones.", "The remaining notes are on the crystal's structure and ground state.", "A partly filled 5f shell has several states in r²SCAN, and a calculation can end in one that is up to 0.1 eV per atom above the lowest, with another gap and another ranking of the magnetic orders.", "With moments on an open 5f shell, the gap in r²SCAN+rVV10 was typically one to two thirds of HSE06's in our tests, both without spin–orbit coupling, which may narrow them.", "With spin–orbit coupling a gap in r²SCAN+rVV10 is usually too narrow, so it needn't be nearer the real one than the gap without.", "r²SCAN+rVV10 can choose the wrong magnetic order, or give one to a crystal that really has none."], "caution": "Some of these results are doubtful; see the notes after them.", "structure": {"cell": {"a": 7.447, "b": 4.392, "c": 7.564, "beta": 110.03}, "sites": [["Li", "1a", 0, 0, 0], ["Li", "1f", 0, 0.5, 0.5], ["Y", "1e", 0.5, 0.5, 0], ["Pu", "1g", 0.5, 0, 0.5], ["Te", "2m", 0.2441, 0, 0.7518], ["Te", "2n", 0.2419, 0.5, 0.2423]], "relaxed_in": "r²SCAN+rVV10", "starting_structure": "a calculated one from the Alexandria database"}, "values": {"neel_temperature_K": null}, "ground_state": {"method": "r²SCAN+rVV10", "program": "dft", "energy_above_hull_meV_per_atom": 5, "magnetic_order": "antiferromagnetic"}, "notes_on_the_results": {"notes": ["Because of the f moments of Pu, none of the figures below is given as a value.", "They are fitted to E = −Σ J e·e over pairs of unit vectors, so a positive J favours parallel spins. There are 7 couplings, out to 8.8 Å, which take in those of longer bonds. Of the couplings, 3 are too small to tell from none, and taken as none. The fit misses the energies by 0.28 meV per spin, where those energies span 5.4 meV per spin. So large a misfit could hide weak couplings that matter, so the results are rough. The spins are Pu 5.0 μB, by the orders' net moments. Spin–orbit coupling is left out, and the functional describes the f moments of Pu badly, so what follows may be far from the truth.", "The chief couplings in meV, each with the first atom's number of such neighbours and how their spins lie: Pu–Pu −1.45 (2 at 4.39 Å, opposed), −0.33 (2 at 7.56 Å, opposed), −0.59 (2 at 8.61 Å, opposed), −1.00 (2 at 8.78 Å, parallel).", "All of one atom's couplings add up to: Pu +2.74 meV. In such a sum each counts as positive where it favours this order. In the model, parallel spins lie 4.7 meV per spin above this order, with the structure held.", "Cooled in UppASD, the model ends in a spiral or canted state, 0.81 meV per spin below this order. That gain is 37.0% of the cooled state's energy. In that state the Pu–Pu pairs at 4.39 Å that are opposed in this order have a mean cosine of −0.36, and the Pu–Pu pairs at 8.78 Å that are parallel in this order have a mean cosine of −0.74.", "In a classical Monte Carlo (UppASD) the cooled state orders at 9.8 K, against 17 K in mean field. That state isn't the collinear order that was calculated. The order's stiffness depends on distant couplings, which stand in for all longer ones, so the Monte Carlo's figure is rough. The Curie–Weiss temperature is −26 K for these classical spins.", "The remaining notes are on the crystal's structure and ground state.", "The ground state's moments on plutonium are the spins alone, without the orbital moments that spin–orbit coupling brings. The real moments on plutonium, and their order, may be quite different, or they may vanish."]}, "run_times": {"this_property": ["r²SCAN+rVV10 single point, 20 runs (spin-polarised): from 45 s (16 atoms, 40 k-points) to 14 min (32 atoms, 24 k-points) on 16 vCPUs (Intel Xeon), summing to 69 min.", "UppASD, classical Heisenberg Monte Carlo temperature scan with the model's ground state (2 spins and 8 couplings per cell, supercells of some thousands of spins): 21 s on 16 vCPUs (Intel Xeon).", "Together these used 18 vCPU-hours."]}}